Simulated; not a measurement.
{"formula": "Nb6MoPt", "space_group": "Pm-3", "property": "electric field gradients and quadrupole couplings", "method": {"name": "r²SCAN", "program": "dft", "known_error": "In our tests on 74 crystals, 83 quadrupole couplings of various elements lay typically 10% from the measured ones, and within 25% four times in five, though small ones can be far off."}, "notes": ["The gradients are for atoms at rest. Vzz is the tensor's principal value of largest size. A coupling is the size of eQVzz/h, for the isotope's tabulated quadrupole moment Q (Stone, IAEA, INDC(NDS)-0833, 2021).", "Spin–orbit coupling is left out, which can move the gradients at and beside Pt. In our tests it moved some heavy elements' by next to nothing, and Bi's in Bi₂Se₃ by over half."], "structure": {"cell": {"a": 5.19}, "sites": [["Nb", "6f", 0.2478, 0, 0.5], ["Mo", "1a", 0, 0, 0], ["Pt", "1b", 0.5, 0.5, 0.5]], "relaxed_in": "r²SCAN", "starting_structure": "a calculated one from the Alexandria database"}, "values": {"sites": {"Nb": {"Vzz_1e21_V_per_m2": 10.3, "asymmetry": 0.33, "Vzz_axis": "along ⟨100⟩ (towards a neighbouring Nb)", "isotope": "93Nb", "quadrupole_coupling_size_MHz": 79.4, "highest_NQR_line_MHz": 13.1}, "Mo": {"Vzz_1e21_V_per_m2": 0.0}, "Pt": {"Vzz_1e21_V_per_m2": 0.0}}}, "ground_state": {"method": "r²SCAN", "program": "dft", "energy_above_hull_meV_per_atom": 42, "magnetic_order": "none"}, "notes_on_the_results": {"notes": ["By Löwdin's projections, Nb's d orbitals hold 4.30 electrons, and dxy + dx²−y² − (dxz + dyz)/2 − dz² is −0.31, with z along the axis of Vzz. These counts move charge from anions to cations, so they compare only between sites with like neighbours, and to about 0.03 electron. A positive imbalance makes Vzz more positive, but uneven p orbitals, which aren't counted, often outweigh it."]}, "run_times": {"this_property": ["r²SCAN single point with electric field gradients (8 atoms, 2,662 k-points): 8 s on 16 vCPUs (AMD EPYC).", "r²SCAN single point with electric field gradients (8 atoms, 1,372 k-points): 20 s on 4 vCPUs (Intel Xeon).", "r²SCAN single point (8 atoms, 686 k-points): 16 s on 4 vCPUs (Intel Xeon).", "Together these used 4.5 vCPU-minutes."]}}